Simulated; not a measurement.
{"material": "amorphous Co₆₈Y₁₉Al₇B₆", "nominal_atomic_percent": {"Al": 7.0, "B": 6.0, "Co": 68.0, "Y": 19.0}, "how_its_cells_were_made": "The learned potential PET-OMat-S 1.0 cooled 4 melts of about 100 atoms (starting temperature 3100 to 3500 K) at 85 to 96 K/ps, with its pressure corrected to DFT's, to 45% of their starting temperature, and then to 300 K in a few ps. VASP, in r²SCAN at one k-point, with collinear spin from a ferromagnetic start, then relaxed each glass's atoms and volume at 0 K. So fast a quench leaves more disorder than a real glass has, and the composition may really crystallise or unmix.", "cell": "Number 3 of 4. One cell's values scatter about the glass's.", "atoms_in_the_cell": {"Al": 7, "B": 6, "Co": 68, "Y": 19}, "structure": {"method": "A learned potential's quench, relaxed in r²SCAN by VASP.", "cubic_cell_side_angstrom": 11.264, "positions_angstrom": {"Al": [[0.33, 1.13, 5.96], [7.2, 0.28, 3.19], [10.96, 10.79, 3.42], [8.71, 5.77, 8.42], [4.37, 0.2, 5.12], [7.55, 2.32, 4.86], [8.65, 1.92, 10.43]], "B": [[9.25, 3.51, 8.76], [3.38, 9.91, 3.79], [0.84, 2.59, 0.2], [2.58, 7.94, 8.9], [1.58, 10.24, 6.61], [4.42, 6.91, 2.66]], "Co": [[7.21, 3.4, 9.07], [6.55, 0.63, 9.43], [3.54, 3.36, 3.05], [3.06, 5.6, 3.61], [10.88, 9.9, 6.13], [1.9, 11.08, 4.63], [7.9, 2.19, 1.6], [9.89, 2.63, 5.14], [2.48, 1.74, 0.74], [1.1, 8.43, 7.33], [7.93, 7.86, 0.79], [10.13, 2.51, 0.91], [8.68, 7.34, 2.84], [10.88, 7.07, 6.23], [2.68, 6.89, 1.59], [0.37, 0.62, 0.53], [4.69, 10.69, 7.55], [7.52, 7.99, 8.24], [2.63, 0.63, 6.96], [9.47, 0.25, 1.23], [2.83, 2.04, 5.13], [5.23, 2.26, 4.19], [2.29, 10.57, 0.09], [5.78, 8.72, 6.14], [6.62, 7.36, 10.17], [1.43, 2.49, 7.95], [5.99, 3.1, 2.24], [6.69, 11.07, 5.67], [2.32, 4.36, 1.23], [9.98, 6.28, 1.22], [2.75, 9.83, 8.49], [9.92, 8.19, 8.06], [9.86, 8.78, 4.36], [11.0, 2.66, 9.75], [10.62, 3.14, 7.35], [10.54, 6.51, 3.97], [7.58, 9.33, 4.29], [6.5, 9.58, 1.71], [9.63, 7.04, 10.31], [9.1, 11.23, 4.94], [9.87, 4.95, 5.99], [0.78, 5.7, 2.47], [5.39, 9.74, 3.85], [9.44, 1.47, 3.23], [2.44, 8.36, 10.94], [2.15, 3.45, 10.07], [6.35, 7.62, 3.06], [3.66, 9.0, 1.92], [0.06, 4.4, 0.6], [3.68, 4.11, 5.47], [4.67, 8.23, 8.24], [6.21, 2.24, 11.03], [4.25, 3.25, 0.47], [8.81, 9.7, 2.32], [5.41, 7.36, 0.93], [4.8, 3.59, 9.51], [7.1, 0.22, 0.56], [3.33, 9.48, 5.96], [3.2, 3.94, 7.79], [9.57, 4.62, 10.41], [8.57, 9.61, 6.63], [4.12, 7.9, 4.28], [4.61, 5.18, 1.69], [6.77, 10.15, 7.94], [1.96, 10.69, 2.34], [0.54, 8.14, 9.58], [0.96, 6.46, 0.02], [8.13, 3.85, 6.91]], "Y": [[5.86, 5.54, 7.84], [1.04, 4.39, 5.33], [0.93, 2.21, 2.89], [0.41, 11.12, 8.99], [7.14, 5.01, 0.29], [8.08, 7.01, 5.68], [8.61, 9.82, 10.19], [3.58, 1.15, 9.62], [5.08, 9.63, 10.52], [9.22, 4.34, 3.08], [0.48, 5.48, 8.67], [3.17, 6.73, 6.57], [3.76, 6.01, 10.32], [11.22, 8.84, 1.1], [8.74, 1.11, 7.46], [5.41, 2.24, 7.03], [4.49, 0.59, 2.02], [5.82, 5.06, 4.24], [1.41, 8.22, 4.17]]}}, "density": {"method": "The volume that VASP's r²SCAN gave after the learned potential's quench.", "known_error": "Against 31 measured amorphous metals it was 3% high on average, and its root-mean-square error in a change was 9%.", "g_per_cm3": 6.91}}